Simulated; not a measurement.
{"formula": "Na4AgBr5", "space_group": "Immm", "property": "relaxed structure and formation energy", "method": {"name": "r²SCAN+rVV10", "program": "dft"}, "notes": ["A learned potential took the relaxation's first steps, and DFT finished it. No distortion of lower symmetry was looked for, except any that an order of spins or orbitals brings, so the crystal may be unstable against one.", "The hull is built from a list of measured and predicted phases of these elements, in the same method. Most of those were relaxed by a learned potential and then loosely by DFT, which in a few left the potential's cell as it was.", "In our tests the cohesive energies of 22 transition metals missed by 0.4 eV per atom on average, and a compound carries its elements' errors in proportion.", "A label such as Na1 counts that element's sites, in the structure's order.", "The formation energy is relative to bcc Na, fcc Ag and solid Br₂.", "r²SCAN+rVV10 puts Cu's and Ag's filled d levels too high, so such a compound's gap is typically 1 to 2 eV too narrow, and can close."], "structure": {"cell": {"a": 4.154, "b": 5.861, "c": 20.671}, "sites": [["Na", "4i", 0, 0, 0.199], ["Na", "4i", 0, 0, 0.4012], ["Ag", "2a", 0, 0, 0], ["Br", "2d", 0.5, 0, 0.5], ["Br", "4j", 0.5, 0, 0.0972], ["Br", "4j", 0.5, 0, 0.3]], "relaxed_in": "r²SCAN+rVV10", "before_relaxation": {"source": "a calculated one, made by putting other elements into a structure from the Materials Project or the Crystallography Open Database and relaxing it with the learned potential PET-OMat", "space_group": "Immm", "cell": {"a": 4.25, "b": 5.988, "c": 21.152}, "sites": [["Na", "4i", 0, 0, 0.1987], ["Na", "4i", 0, 0, 0.4013], ["Ag", "2a", 0, 0, 0], ["Br", "2d", 0.5, 0, 0.5], ["Br", "4j", 0.5, 0, 0.096], ["Br", "4j", 0.5, 0, 0.2995]]}}, "values": {"formation_energy_eV_per_atom": -1.521, "energy_above_hull_meV_per_atom": 6, "cohesive_energy_eV_per_atom": 3.03, "band_gap_eV": 2.99, "gap_is_direct": false, "least_direct_gap_eV": 3.3, "density_g_per_cm3": 3.96, "volume_Å3_per_atom": 25.16, "magnetic_order": "none", "dimensions_of_bonding": 3, "is_polar": false, "nearest_neighbours_Å": {"Ag–Br": 2.89, "Na–Br": 2.91}, "neighbours": {"Na1": "6 Br (2 at 2.93, 2 at 2.95 and 2 at 2.96 Å) [NaBr₆ octahedron]", "Na2": "6 Br (2 at 2.91, 2 at 2.93 and 2 at 2.95 Å) [NaBr₆ octahedron]", "Ag": "6 Br (4 at 2.89 and 2 at 2.93 Å) [AgBr₆ octahedron]", "Br1": "4 Na at 2.91 Å and 2 Ag at 2.93 Å", "Br2": "2 Ag at 2.89 Å and 4 Na (2 at 2.93 and 2 at 2.96 Å)", "Br3": "6 Na (2 at 2.93 and 4 at 2.95 Å)"}, "lowest_mixture_of_other_formulas": [{"formula": "NaBr", "space_group": "Fm-3m", "share_of_atoms": 0.8, "formation_energy_eV_per_atom": -1.8, "structure_is_from": "the Materials Project"}, {"formula": "AgBr", "space_group": "Fm-3m", "share_of_atoms": 0.2, "formation_energy_eV_per_atom": -0.436, "structure_is_from": "the Materials Project"}], "energy_above_that_mixture_meV_per_atom": 6}, "notes_on_the_results": {"notes": ["Through its 6 Br, Na1 shares edges with 11 Na and 1 Ag, and corners with 4 Na (Na–Br–Na 179 to 180°) and 2 Ag. Through its 6 Br, Na2 shares edges with 8 Na and 4 Ag, and corners with 6 Na (Na–Br–Na 179 to 180°). Through its 6 Br, Ag shares edges with 10 Na and 2 Ag, and corners with 4 Na and 2 Ag (Ag–Br–Ag 180°).", "Another structure of this formula, one from Alexandria in space group R-3m, is level with the crystal, and has nearly the same volume.", "No moments survive from a start with parallel spins.", "The band gap is indirect, from a point near k = (0.22, 0.5, 0.5) to Γ. The least direct gap lies at Γ. Here k is in the reciprocal axes of the conventional cell."], "on_the_method": {"known_error": "On compounds with a large volume per atom in our tests, it missed measured formation enthalpies by 0.06 eV per atom and volumes by 1.7% on average. Its competing phases and elements may have used any of our builds. Put on one zero, their energies agreed within 0.13 meV per atom in nine of ten, but about one magnetic run in fifty ended in another state."}}, "run_times": {"relaxation_and_ground_state": ["The learned potential PET-MAD, first guess at the structure, which DFT may not use (10 atoms): 8 s on 4 vCPUs (AMD EPYC).", "r²SCAN+rVV10 single point, 2 runs (10 atoms): 11 s (40 k-points, spin-polarised) and 13 s (160 k-points) on 4 vCPUs (Intel Xeon).", "r²SCAN+rVV10 relaxation (10 atoms, 40 k-points, 5 steps): 11 s on 4 vCPUs (Intel Xeon).", "r²SCAN+rVV10 single point with band energies (10 atoms, 40 k-points, bands at 60 k-points): 5 s on 16 vCPUs (Intel Xeon).", "r²SCAN+rVV10 single point with band energies (10 atoms, 40 k-points, bands at 35 k-points): 11 s on 4 vCPUs (Intel Xeon).", "Together these used 4.9 vCPU-minutes."]}}